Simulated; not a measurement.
{"material": "amorphous SiO₂/largely crystalline HfO₂ with an oxide layer of 75% Cs and 25% Ga", "family": "dipole layers between amorphous silica and largely crystalline hafnia", "design": {"dopant": "Ga", "codopant": "Cs", "share": 75}, "added_cations_1e14_per_cm2": {"Cs": 5.44, "Ga": 1.81}, "method": "Learned potentials made this structure. NEP89 quenched the two films, and PET-MAD relaxed them, and then, with every mass set to 25 u, melted the middle of the stack at 5000 K, held it at 3200 K for 4.5 ps, cooled it to 1400 K in 9 ps and then to 100 K, and relaxed it. r²SCAN at 500 eV (PAW, Γ point, dipole correction) then relaxed it for up to 12 steps, towards 0.12 eV/Å. Atoms tagged 0 stayed where the potentials put them, and those tagged 2 moved as one body. The undoped stacks' and crystalline oxides' values were calculated beforehand in the DFT code, with the same PAW files. A threshold shift is the vacuum step of a blank, which is the same stack with a layer of HfO₂, less this stack's.", "check_against_measurements": "This method missed its check: for six elements, differences between mean shifts were 0.32 V off, where 0.25 was allowed and predicting no change gives 0.44. That supports a large change's direction, and not its size. The other quantities are unchecked. No measured shift was compared for Cs. No measured shift was compared for Ga.", "limits": "There is no silicon channel, gate metal or fixed charge, and the layer was put at the interface by hand. The potentials have no explicit long-range electrostatics. PET-MAD's energies favour large dipoles more than r²SCAN's do, so it probably exaggerates differences between layers. The slab's free faces can set its gap. The melt's height is fixed by an assumed volume for each oxide, which the added thickness mostly repeats.", "note": "This is one small glass. Its step scatters from glass to glass by 0.6 to 1.2 V, depending on the layer, so only the mean of many is a prediction. A state's shares are as the DFT code divides it among the atoms, and another division would give other shares.", "zero_of_the_shifts": "The blank only adds HfO₂ to HfO₂, which should shift nothing, yet its vacuum step lies 0.26 ± 0.05 V from that of the stack with no layer, for an unknown cause. So the zero of these shifts is unsure by about that much, and those from the blank were mostly more negative than the measured ones.", "threshold_shift_of_all_cells_V": {"mean": -1.679, "standard_error": 0.126, "cells": 123, "mean_from_the_stack_with_no_layer": -1.419}, "r2SCAN": {"vacuum_step_hafnia_less_silica_eV": 0.484, "slab_gap_eV": 3.331, "highest_filled_state_shares": {"O": 0.92, "Si": 0.0, "Hf": 0.04, "Ga": 0.0, "Cs": 0.03}, "lowest_empty_state_shares": {"O": 0.6, "Si": 0.16, "Hf": 0.01, "Ga": 0.0, "Cs": 0.23}, "threshold_shift_V": -1.977, "largest_force_left_eV_per_angstrom": 0.064, "dopants": {"Cs": {"effective_coordination_number": 6.25, "oxygen_bond_angstrom": 3.109, "share_of_its_oxygens_on_Si": 0.61, "share_of_its_oxygens_on_Hf": 0.45}, "Ga": {"effective_coordination_number": 3.87, "oxygen_bond_angstrom": 1.843, "share_of_its_oxygens_on_Si": 0.0, "share_of_its_oxygens_on_Hf": 1.0}}, "Si_O_Si_bridges": 46, "oxygens_on_one_Si": 4, "O_O_bonds": 0}, "HSE06_on_that_structure": {"vacuum_step_hafnia_less_silica_eV": 0.42, "slab_gap_eV": 4.129}, "structure_from_the_learned_potentials": {"cell_angstrom": [10.5, 10.5, 30.0], "elements": "O Si Si O O Si Si O O Si O O Si O O O O O Si O O O O O O O O O Si O O Si O O O Si Si O O O Si O O O Si O O Si O O Si Si Si O Si O O O O Si O O Si Si Si O Si Si O O O O Hf Hf O Hf Hf O O O Hf Hf O O O O O O O O O O Hf O O O Hf Hf Hf O O O O O O Hf O Hf O O O O O O O O O Hf Hf Hf O O O Hf O O O Hf O O Hf Hf Hf O O Hf O O Hf O O Hf O Hf Ga O O Cs O Cs Cs Cs O Cs Cs O Ga O", "tags": "10001011111010010011000010101010111011110000100001011100011010100010011012111211221212221212222112122111222112121122222121111112121121222211112211111111111111", "positions_angstrom": [[10.154, 0.098, 9.948], [2.773, 7.508, 6.141], [5.548, 6.995, 6.945], [3.584, 1.217, 7.886], [2.289, 2.052, 10.147], [3.217, 6.475, 8.652], [10.305, 5.016, 10.682], [2.626, 2.626, 12.82], [3.864, 0.04, 10.329], [4.299, 10.144, 11.838], [8.294, 2.512, 9.286], [2.497, 7.604, 7.741], [2.917, 1.465, 14.027], [8.548, 8.969, 5.983], [0.393, 4.509, 6.72], [0.027, 9.187, 12.152], [6.854, 7.806, 7.457], [10.115, 5.268, 9.083], [3.66, 1.433, 9.502], [4.409, 8.548, 11.896], [9.142, 8.653, 8.554], [6.147, 5.694, 6.184], [2.276, 0.732, 5.754], [8.913, 0.657, 7.52], [0.992, 4.046, 11.216], [10.33, 0.14, 5.376], [8.425, 9.135, 18.896], [8.212, 4.478, 7.427], [10.085, 0.151, 11.563], [4.796, 1.503, 5.604], [8.965, 4.281, 11.225], [2.027, 4.667, 6.674], [3.098, 7.08, 10.174], [8.554, 0.164, 12.14], [4.949, 2.324, 9.913], [0.05, 9.358, 8.974], [5.153, 3.942, 9.599], [3.297, 0.165, 13.015], [5.851, 0.136, 12.13], [1.991, 7.63, 12.345], [6.69, 4.342, 6.884], [7.545, 0.778, 5.26], [4.416, 7.71, 5.989], [2.776, 3.269, 6.264], [7.184, 0.697, 11.434], [5.593, 3.934, 8.027], [2.401, 5.958, 5.706], [9.656, 5.201, 7.535], [9.346, 6.672, 6.924], [7.283, 2.295, 11.673], [8.824, 0.057, 5.988], [1.616, 2.562, 11.529], [0.71, 7.878, 11.428], [0.854, 8.316, 9.885], [1.202, 10.078, 6.081], [2.55, 5.073, 8.162], [4.798, 6.534, 8.306], [10.34, 6.481, 11.427], [4.022, 4.81, 10.157], [6.364, 1.635, 6.017], [6.6, 4.372, 10.319], [6.475, 1.238, 7.599], [7.812, 3.37, 10.577], [3.366, 1.736, 6.371], [7.773, 1.135, 8.583], [0.888, 9.844, 7.672], [3.48, 7.164, 11.762], [8.456, 7.984, 7.249], [6.737, 3.186, 5.772], [4.121, 6.165, 12.771], [7.281, 0.234, 9.865], [1.851, 8.677, 5.488], [4.602, 3.482, 20.604], [4.591, 2.097, 24.314], [9.802, 9.675, 21.103], [7.908, 3.435, 20.559], [0.725, 7.875, 20.638], [2.84, 0.948, 24.738], [1.107, 9.397, 19.123], [0.804, 6.825, 18.907], [2.838, 10.014, 23.211], [6.343, 10.013, 23.209], [0.819, 1.362, 19.933], [4.59, 3.35, 22.732], [6.377, 9.841, 20.992], [6.343, 8.64, 24.679], [9.841, 8.639, 24.69], [8.101, 8.602, 22.728], [9.914, 3.395, 16.353], [2.838, 6.201, 24.74], [6.214, 2.203, 20.744], [4.591, 0.625, 22.924], [9.838, 4.759, 23.215], [8.09, 5.878, 22.92], [6.341, 0.948, 24.737], [2.706, 7.266, 20.675], [7.882, 8.244, 20.625], [4.59, 7.347, 24.311], [1.17, 2.376, 16.757], [1.082, 8.601, 22.728], [8.093, 3.352, 22.731], [9.441, 7.016, 20.8], [1.561, 1.434, 14.913], [4.525, 3.614, 18.526], [1.089, 0.628, 22.922], [2.837, 4.761, 23.218], [4.589, 5.875, 22.925], [1.269, 3.235, 20.533], [6.371, 4.631, 21.078], [6.342, 3.389, 24.685], [2.85, 4.496, 21.068], [8.092, 0.628, 22.919], [3.096, 9.895, 21.151], [1.757, 8.163, 16.206], [1.089, 3.35, 22.735], [2.836, 8.64, 24.679], [6.34, 6.2, 24.738], [8.092, 2.095, 24.313], [6.34, 4.762, 23.214], [4.588, 2.115, 17.043], [4.591, 8.6, 22.728], [2.68, 1.159, 17.528], [3.748, 9.022, 18.788], [2.745, 0.35, 19.422], [6.146, 7.354, 20.286], [3.442, 6.228, 17.559], [9.876, 3.953, 20.96], [8.092, 7.347, 24.31], [6.606, 2.32, 16.613], [9.836, 3.387, 24.689], [9.845, 0.053, 19.26], [2.264, 7.762, 17.992], [1.087, 7.348, 24.312], [10.057, 1.078, 17.425], [9.837, 6.196, 24.74], [9.84, 10.009, 23.213], [9.84, 0.944, 24.74], [1.088, 5.876, 22.924], [4.369, 8.27, 20.61], [3.183, 2.054, 20.438], [5.069, 0.805, 18.529], [8.428, 2.531, 17.402], [2.84, 3.39, 24.69], [1.089, 2.094, 24.317], [6.426, 0.692, 19.761], [2.939, 3.5, 16.36], [4.218, 1.604, 14.978], [1.737, 5.586, 14.577], [8.089, 3.979, 18.651], [10.184, 9.609, 15.205], [8.98, 6.394, 17.546], [6.834, 7.324, 10.635], [8.192, 1.434, 19.324], [5.525, 3.94, 13.548], [4.513, 8.697, 15.341], [1.45, 3.706, 18.528], [3.007, 4.561, 17.919], [0.427, 1.473, 11.968]]}, "structure_after_r2SCAN": {"cell_angstrom": [10.5, 10.5, 30.0], "elements": "O Si Si O O Si Si O O Si O O Si O O O O O Si O O O O O O O O O Si O O Si O O O Si Si O O O Si O O O Si O O Si O O Si Si Si O Si O O O O Si O O Si Si Si O Si Si O O O O Hf Hf O Hf Hf O O O Hf Hf O O O O O O O O O O Hf O O O Hf Hf Hf O O O O O O Hf O Hf O O O O O O O O O Hf Hf Hf O O O Hf O O O Hf O O Hf Hf Hf O O Hf O O Hf O O Hf O Hf Ga O O Cs O Cs Cs Cs O Cs Cs O Ga O", "tags": "10001011111010010011000010101010111011110000100001011100011010100010011012111211221212221212222112122111222112121122222121111112121121222211112211111111111111", "positions_angstrom": [[10.139, 0.085, 9.937], [2.773, 7.508, 6.141], [5.548, 6.995, 6.945], [3.584, 1.217, 7.886], [2.286, 1.939, 10.114], [3.217, 6.475, 8.652], [10.333, 4.996, 10.673], [2.61, 2.508, 12.742], [3.972, -0.066, 10.157], [4.335, 10.024, 11.681], [8.294, 2.514, 9.281], [2.497, 7.604, 7.741], [2.839, 1.206, 13.806], [8.548, 8.969, 5.983], [0.393, 4.509, 6.72], [0.071, 9.16, 12.114], [6.854, 7.806, 7.457], [10.115, 5.268, 9.083], [3.684, 1.383, 9.489], [4.524, 8.434, 11.74], [9.142, 8.653, 8.554], [6.147, 5.694, 6.184], [2.276, 0.732, 5.754], [8.913, 0.657, 7.52], [1.009, 3.99, 11.142], [10.33, 0.14, 5.376], [8.334, 8.692, 18.471], [8.212, 4.478, 7.427], [10.074, 0.114, 11.558], [4.796, 1.503, 5.604], [8.969, 4.298, 11.213], [2.027, 4.667, 6.674], [3.041, 7.015, 10.165], [8.539, 0.066, 12.12], [4.948, 2.299, 9.917], [0.05, 9.358, 8.974], [5.156, 3.912, 9.606], [3.178, -0.005, 12.699], [5.836, 0.093, 12.073], [2.071, 7.631, 12.324], [6.69, 4.342, 6.884], [7.545, 0.778, 5.26], [4.416, 7.71, 5.989], [2.776, 3.269, 6.264], [7.191, 0.658, 11.428], [5.593, 3.934, 8.027], [2.401, 5.958, 5.706], [9.656, 5.201, 7.535], [9.346, 6.672, 6.924], [7.328, 2.253, 11.684], [8.824, 0.057, 5.988], [1.594, 2.493, 11.469], [0.788, 7.864, 11.406], [0.872, 8.307, 9.856], [1.202, 10.078, 6.081], [2.55, 5.073, 8.162], [4.798, 6.534, 8.306], [10.424, 6.453, 11.42], [4.006, 4.774, 10.133], [6.364, 1.635, 6.017], [6.595, 4.33, 10.332], [6.475, 1.238, 7.599], [7.825, 3.347, 10.598], [3.366, 1.736, 6.371], [7.773, 1.135, 8.583], [0.888, 9.844, 7.672], [3.531, 7.095, 11.728], [8.456, 7.984, 7.249], [6.737, 3.186, 5.772], [4.184, 6.083, 12.713], [7.286, 0.226, 9.847], [1.851, 8.677, 5.488], [4.51, 3.028, 20.226], [4.497, 1.597, 23.91], [9.707, 9.184, 20.691], [7.811, 2.954, 20.172], [0.621, 7.402, 20.235], [2.746, 0.449, 24.334], [1.013, 8.943, 18.726], [0.696, 6.38, 18.482], [2.744, 9.515, 22.807], [6.249, 9.513, 22.805], [0.715, 0.914, 19.544], [4.496, 2.85, 22.328], [6.282, 9.366, 20.587], [6.249, 8.14, 24.275], [9.747, 8.14, 24.286], [8.008, 8.102, 22.324], [9.802, 2.975, 15.992], [2.744, 5.702, 24.335], [6.101, 1.73, 20.342], [4.497, 0.126, 22.519], [9.744, 4.26, 22.811], [7.996, 5.378, 22.515], [6.248, 0.448, 24.333], [2.634, 6.812, 20.177], [7.794, 7.782, 20.208], [4.496, 6.848, 23.907], [1.054, 1.967, 16.432], [0.988, 8.102, 22.324], [7.999, 2.852, 22.326], [9.34, 6.543, 20.365], [1.459, 1.028, 14.61], [4.426, 3.224, 18.145], [0.996, 0.129, 22.518], [2.743, 4.261, 22.813], [4.495, 5.375, 22.52], [1.173, 2.777, 20.161], [6.275, 4.155, 20.672], [6.248, 2.89, 24.281], [2.752, 4.036, 20.669], [7.999, 0.129, 22.515], [3.004, 9.422, 20.747], [1.681, 7.804, 15.877], [0.995, 2.851, 22.331], [2.742, 8.141, 24.275], [6.246, 5.7, 24.334], [7.999, 1.596, 23.909], [6.246, 4.262, 22.81], [4.503, 1.706, 16.734], [4.498, 8.1, 22.324], [2.602, 0.755, 17.175], [3.692, 8.596, 18.376], [2.627, -0.104, 19.046], [6.068, 6.895, 19.837], [3.341, 5.792, 17.09], [9.783, 3.488, 20.565], [7.998, 6.848, 23.906], [6.524, 1.909, 16.235], [9.742, 2.888, 24.285], [9.756, -0.404, 18.88], [2.196, 7.321, 17.64], [0.993, 6.849, 23.908], [9.972, 0.645, 17.06], [9.743, 5.696, 24.336], [9.747, 9.51, 22.809], [9.746, 0.445, 24.336], [0.994, 5.376, 22.52], [4.301, 7.817, 20.2], [3.09, 1.601, 20.025], [5.026, 0.352, 18.111], [8.333, 2.082, 17.036], [2.746, 2.891, 24.286], [0.996, 1.595, 23.913], [6.343, 0.224, 19.369], [2.815, 3.093, 15.974], [4.175, 1.234, 14.698], [1.674, 5.316, 14.334], [7.977, 3.526, 18.272], [9.983, 9.104, 15.07], [8.878, 5.891, 17.182], [6.991, 7.246, 10.704], [8.114, 0.99, 18.967], [5.459, 3.789, 13.668], [4.458, 8.527, 15.272], [1.354, 3.284, 18.157], [2.896, 4.144, 17.534], [0.354, 1.483, 11.907]]}, "run_times": ["melt and quench of 2 cells with the learned potential PET-MAD, 64 runs (158 atoms): 3,193 to 6,081 s each on 4 vCPUs (AMD EPYC).", "r²SCAN relaxation, 125 runs (158 atoms): 126 to 1,366 s each on 16 vCPUs (AMD EPYC, Intel Xeon).", "HSE06 single point, 4 runs (158 atoms): 643 to 978 s each on 16 vCPUs (AMD EPYC, Intel Xeon)."]}